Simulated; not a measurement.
{"film": "organosilicate glass (SiCOH) with one methyl group to three Si", "guest": "Ti", "charge": "+1", "method": "Plane-wave PAW DFT in our DFT code, at Γ, in fixed periodic cells with one added atom of the guest. Many starts were proposed by a learned potential, and r²SCAN found every structure here, with a cutoff of 330 eV, coarse grids and a held total spin. Energies are single points at those structures, with a free spin and the program's search for lower electronic states, in r²SCAN, r²SCAN+rVV10 and PBEsol at 570 eV, and in HSE06 and DD-PBE0 at 510 eV. (The cutoffs are smooth, and the program's warnings quote their upper ends, 10% higher.) Another method may prefer another site, spin or path than r²SCAN's. DD-PBE0 is PBE0 with 1/ε∞ of exact exchange, here 0.48. A full shell with a wide gap was tested for a magnetic state only in r²SCAN. There is no spin–orbit coupling, and no thermal or zero-point term. A cell's highest filled and lowest empty Kohn–Sham levels are given where they lie at the guest, shifted for its images, which can put them outside the gap.", "cells": "The film is modelled by 5 periodic cells, with no surface, which were chosen from 12 for a low energy and a wide gap. Each was built from chosen groups, with no dangling bond, by Wooten, Winer and Weaire's bond switching on our own rough springs, at a chosen 1.72 g/cm³, so its chemistry is assumed, and a deposited film has more defects. The learned potential PET-MAD-S 1.6 then relaxed each, with or without a brief anneal, and kept whichever of 60 or more local disturbances lowered it, and r²SCAN+rVV10 relaxed it to zero stress. This record uses 3 of them.", "check_against_measurements": "This film and charge haven't been checked. In the method's main check, which it missed, singly charged ions' barriers in SiO₂ and As₂Se₃ were about a quarter too low. Six looser comparisons were from 56% too low to 31% too high, and four disputed or doubtful measurements were missed by factors of 2 to 9.", "known_errors": "Cells' barriers scatter by a median 21% of their mean. A missed chain leaves a barrier too high, and a missed site too low. Searched twice as hard from another seed, 11 barriers under 2.8 eV moved by a mean of 7% (37% at worst). Higher ones are usually too high: 11 moved by a mean of 12% (39% at worst), mostly downwards. The RPA, at r²SCAN's structures, differed from 113 full shells' barriers by a mean of 4%, and VASP's r²SCAN from 14 barriers by 1%. In cells four times as large, 9 barriers at charge +1 moved by a mean of 1.4%, and 3 other saddles weren't found again. Real films have rarer and deeper traps, and other defects, than a few small cells do.", "film_alone": {"atoms_in_a_cell": {"Si": 30, "C": 10, "O": 55, "H": 30}, "density_g_per_cm3": 1.79, "r²SCAN_permittivity_at_Γ_as_a_median_of_three_cells": {"static": 3.27, "optical": 2.07}, "gap_at_Γ_eV": {"r²SCAN": 6.36, "r²SCAN+rVV10": 6.22, "PBEsol": 5.68, "HSE06": 7.25, "DD-PBE0": 10.12}}, "definitions": "A cell's barrier is the highest top on the lowest chain of hops found that takes the guest from its lowest site to a site at least 10 Å away, and counts from the lowest site. The search, in r²SCAN, pulled the guest from the low sites in many directions, ran elastic bands between some of them, converged the saddles that mattered, and relaxed to both sides of each. The other methods were run only at the first site and r²SCAN's one or two highest tops, so they can miss their own highest. It's that atom's own barrier, with no field and no other defect. The charge is the whole cell's, and the barrier has no correction for its images. The film's strain energy is that of its atoms as they stand, with the guest taken away, over the untouched film. Its lasting change compares the last site with the first, each emptied and relaxed. Two of the film's atoms count as bonded up to 0.33 Å over their covalent radii's sum, unless both are Si, Ge, B or P and they share two or more N, O or C neighbours. A bond is listed as broken or made only if their distance also changes by over 0.5 Å, and a metal's contacts with metals, Si or Ge aren't listed.", "this_charge's_mean_energy_over_the_stablest_at_mid-gap_eV": {"r²SCAN": 0.0, "HSE06": 0.0}, "mean_barrier_eV": {"r²SCAN": 1.87, "r²SCAN+rVV10": 1.81, "PBEsol": 2.22, "HSE06": 2.01, "DD-PBE0": 1.73}, "methods_spread_percent_of_r²SCAN's": 26, "methods_agree_on_the_cells'_order": true, "rates": {"about": "log₁₀ of the rate a second of such a move, from each method's mean barrier, with an assumed prefactor of 10¹³ a second, no field, and the film and the charge unchanged. An error of 0.2 eV is 1.5 powers of ten at 400 °C.", "100 °C": {"r²SCAN": -12.3, "r²SCAN+rVV10": -11.4, "PBEsol": -17.0, "HSE06": -14.1, "DD-PBE0": -10.4, "r²SCAN's_slowest_and_fastest_cells": [-15.8, -7.7]}, "400 °C": {"r²SCAN": -1.0, "r²SCAN+rVV10": -0.6, "PBEsol": -3.6, "HSE06": -2.0, "DD-PBE0": 0.0, "r²SCAN's_slowest_and_fastest_cells": [-3.0, 1.5]}}, "by_cell": {"cell 1": {"search": "7 paths that a learned potential proposed, 213 pulls (6 of them drawing together atoms of the film that had lost a bond) and 9 bands met 141 sites and 39 converged saddles, in 10,669 force calls, of which the last 4,094 gained little or nothing.", "barrier_eV": {"r²SCAN": 1.53, "r²SCAN+rVV10": 1.49, "PBEsol": 2.07, "HSE06": 1.61, "DD-PBE0": 1.31, "r²SCAN in VASP 6.6.1": 1.55}, "r²SCAN": {"lowest_site": {"film's_bonds_changed": {"broken": {"Si–O": 1}}, "neighbours_Å": "O 1.78, O 2.18, O 2.24, O 2.27, Si 2.65", "guest's_Bader_charge_e": 1.72, "cell's_moment_μB": 1.0, "guest's_Hirshfeld_moment_μB": 0.92, "highest_filled_level": {"over_the_film's_valence_edge_eV": 1.74, "share_on_the_guest": 0.85}, "lowest_empty_level": {"over_the_film's_valence_edge_eV": 3.53, "share_on_the_guest": 0.79}, "film's_strain_energy_eV": 6.46, "atoms_within_3.6_Å_of_the_guest_xyz": "O 1.19 1.14 0.67; O -1.60 0.77 1.27; O -0.30 -0.53 -2.16; O -1.44 1.35 -1.13; Si 1.12 -2.14 1.08; Si -2.24 1.86 0.19; Si -0.98 0.93 -2.65; Si 1.37 2.13 1.98; Si -1.26 0.94 2.92; O 0.09 1.81 2.97; O 2.29 -2.69 0.02; O 2.03 -1.69 2.40; Si -0.25 -2.04 -2.95"}, "highest_top": {"distance_from_the_lowest_site_Å": 5.8, "film's_bonds_changed_since_then": {"made": {"Si–O": 1}}, "neighbours_Å": "H 2.13, O 2.27, O 2.53, O 2.76", "guest's_Bader_charge_e": 1.01, "cell's_moment_μB": 3.0, "guest's_Hirshfeld_moment_μB": 2.57, "highest_filled_level": {"over_the_film's_valence_edge_eV": 2.89, "share_on_the_guest": 0.83}, "lowest_empty_level": {"over_the_film's_valence_edge_eV": 4.49, "share_on_the_guest": 0.46}, "film's_strain_energy_eV": 0.61, "atoms_within_3.6_Å_of_the_guest_xyz": "H -0.63 1.99 -0.40; O 1.38 0.88 1.58; O 0.07 -1.16 2.25; H -2.54 -0.50 -0.19; C -0.99 2.11 -1.45; O 0.41 0.08 -2.73; H -1.94 1.58 -1.56; Si 1.54 -0.48 2.52; H -0.03 -3.14 0.28; Si 0.16 1.71 -2.84; O 2.61 -1.43 1.79; O 2.43 2.50 -0.22; Si 2.34 2.23 1.36; C -3.28 -1.29 0.03"}, "hops": [{"top_eV": 0.81, "neighbours_at_the_top_Å": "O 1.80, O 2.13, Si 2.44, O 2.57, O 2.58", "next_site_eV": 0.03, "neighbours_there_Å": "O 1.80, O 2.15, O 2.24, O 2.27, Si 2.48", "guest_moves_Å": 0.7, "film's_largest_move_Å": 0.9, "lesser_sites_passed": 3}, {"top_eV": 1.37, "neighbours_at_the_top_Å": "O 2.35, O 2.47, O 2.52, O 2.82", "next_site_eV": 1.01, "neighbours_there_Å": "O 2.21, O 2.26, O 2.31, H 2.46", "guest_moves_Å": 3.1, "film's_largest_move_Å": 2.2, "lesser_sites_passed": 2}, {"top_eV": 1.53, "neighbours_at_the_top_Å": "H 2.13, O 2.27, O 2.53, O 2.76", "next_site_eV": 0.85, "neighbours_there_Å": "O 2.16, O 2.18, O 2.36, O 2.52", "guest_moves_Å": 4.3, "film's_largest_move_Å": 0.6, "lesser_sites_passed": 2}, {"top_eV": 1.49, "neighbours_at_the_top_Å": "O 2.23, H 2.28, H 2.33, H 2.42, O 2.80", "next_site_eV": 1.02, "neighbours_there_Å": "O 2.29, H 2.33, O 2.37, O 2.45", "guest_moves_Å": 4.1, "film's_largest_move_Å": 0.9, "lesser_sites_passed": 1}, {"top_eV": 1.32, "top_is": "the highest point of a pull or a band, as no saddle converged", "neighbours_at_the_top_Å": "O 2.19, O 2.25, H 2.46", "next_site_eV": 1.11, "neighbours_there_Å": "H 2.13, O 2.20, H 2.26, H 2.26, O 2.36", "guest_moves_Å": 2.0, "film's_largest_move_Å": 1.2}, {"top_eV": 1.49, "neighbours_at_the_top_Å": "O 2.17, H 2.22, H 2.29, O 2.36, O 2.80", "next_site_eV": 1.17, "neighbours_there_Å": "H 2.15, H 2.19, O 2.19, O 2.24, O 2.31", "guest_moves_Å": 2.2, "film's_largest_move_Å": 0.8}], "film's_bonds_changed_at_the_end": {"made": {"Si–O": 1}}, "lasting_change_in_the_film_eV": 0.0}}, "cell 2": {"search": "240 pulls and 17 bands met 170 sites and 21 converged saddles, in 10,421 force calls, of which the last 4,403 gained little or nothing.", "barrier_eV": {"r²SCAN": 2.13, "r²SCAN+rVV10": 2.11, "PBEsol": 2.4, "HSE06": 2.24, "DD-PBE0": 1.93}, "r²SCAN": {"lowest_site": {"film's_bonds_changed": {"broken": {"Si–O": 1}}, "neighbours_Å": "O 1.78, O 2.01, O 2.06, O 2.20, O 2.26", "guest's_Bader_charge_e": 2.01, "cell's_moment_μB": 1.0, "guest's_Hirshfeld_moment_μB": 0.91, "highest_filled_level": {"over_the_film's_valence_edge_eV": 1.67, "share_on_the_guest": 0.59}, "lowest_empty_level": {"over_the_film's_valence_edge_eV": 3.26, "share_on_the_guest": 0.79}, "film's_strain_energy_eV": 9.01, "atoms_within_3.6_Å_of_the_guest_xyz": "O 0.21 -1.16 -1.34; O -1.24 1.48 -0.55; O 1.22 1.54 -0.60; O 0.76 -0.43 2.02; O -1.46 -1.13 1.31; Si -0.28 -1.72 2.34; Si -0.07 2.74 -1.25; Si 0.90 -1.44 -2.81; Si -2.91 1.62 -0.56; Si -2.90 -0.42 1.77; O -3.35 0.54 0.57; Si 2.80 1.70 -1.11; O 0.33 -3.06 1.73; O -0.18 2.19 -2.81"}, "highest_top": {"distance_from_the_lowest_site_Å": 1.7, "film's_bonds_changed_since_then": "none", "neighbours_Å": "O 1.96, O 2.17, O 2.27, O 2.28, O 2.49", "guest's_Bader_charge_e": 1.64, "cell's_moment_μB": 1.0, "guest's_Hirshfeld_moment_μB": 1.67, "highest_filled_level": {"over_the_film's_valence_edge_eV": 2.97, "share_on_the_guest": 0.74}, "lowest_empty_level": {"over_the_film's_valence_edge_eV": 3.45, "share_on_the_guest": 0.13}, "film's_strain_energy_eV": 7.41, "atoms_within_3.6_Å_of_the_guest_xyz": "O -1.06 -0.30 -1.62; O -0.32 2.05 -0.65; O -0.95 0.04 2.07; O 1.73 0.74 -1.29; O 1.45 0.71 1.89; Si 1.18 2.32 -1.28; Si 0.23 0.70 3.02; O 1.11 -2.62 1.33; O 0.97 -1.34 -2.75; Si -0.60 -0.88 -3.03; O -1.48 -2.44 1.58; Si -2.11 -1.15 2.30; Si 2.22 -0.37 -2.46; Si -1.76 2.53 -1.50; O -2.99 1.63 -0.90"}, "hops": [{"top_eV": 2.13, "top_is": "the highest point of a pull or a band, as no saddle converged", "neighbours_at_the_top_Å": "O 1.96, O 2.17, O 2.27, O 2.28, O 2.49", "next_site_eV": 0.67, "neighbours_there_Å": "O 2.21, O 2.28, O 2.33, O 2.33, O 2.63", "guest_moves_Å": 1.8, "film's_largest_move_Å": 1.7, "lesser_sites_passed": 3}, {"top_eV": 1.25, "neighbours_at_the_top_Å": "O 2.21, O 2.39, O 2.48, O 2.70, O 2.84", "next_site_eV": 0.83, "neighbours_there_Å": "O 2.15, O 2.15, O 2.33", "guest_moves_Å": 3.0, "film's_largest_move_Å": 0.4}, {"top_eV": 1.4, "neighbours_at_the_top_Å": "O 2.20, O 2.37, O 2.70", "next_site_eV": 0.8, "neighbours_there_Å": "O 2.23, O 2.25, O 2.28, O 2.29", "guest_moves_Å": 5.1, "film's_largest_move_Å": 0.6, "lesser_sites_passed": 4}, {"top_eV": 1.41, "top_is": "the highest point of a pull or a band, as no saddle converged", "neighbours_at_the_top_Å": "O 2.16, O 2.24, O 2.26", "next_site_eV": 0.69, "neighbours_there_Å": "O 2.23, O 2.26, O 2.30, O 2.38, O 2.39, O 2.50", "guest_moves_Å": 4.1, "film's_largest_move_Å": 1.4, "lesser_sites_passed": 1}, {"top_eV": 1.25, "neighbours_at_the_top_Å": "O 2.10, O 2.16, O 2.28", "next_site_eV": 0.66, "neighbours_there_Å": "O 2.21, O 2.23, O 2.23, O 2.35", "guest_moves_Å": 3.4, "film's_largest_move_Å": 1.7, "lesser_sites_passed": 2}, {"top_eV": 1.3, "neighbours_at_the_top_Å": "O 2.28, O 2.37, O 2.42, O 2.85", "next_site_eV": 0.92, "neighbours_there_Å": "O 2.24, O 2.29, O 2.30, O 2.68", "guest_moves_Å": 3.7, "film's_largest_move_Å": 0.7, "lesser_sites_passed": 2}], "film's_bonds_changed_at_the_end": {"made": {"Si–O": 1}}, "lasting_change_in_the_film_eV": 0.0}}, "cell 3": {"search": "10 paths that a learned potential proposed, 283 pulls (8 of them drawing together atoms of the film that had lost a bond) and 14 bands met 179 sites and 47 converged saddles, in 13,580 force calls, of which the last 4,020 gained little or nothing.", "barrier_eV": {"r²SCAN": 1.95, "r²SCAN+rVV10": 1.84, "PBEsol": 2.18, "HSE06": 2.19, "DD-PBE0": 1.95}, "r²SCAN": {"lowest_site": {"film's_bonds_changed": {"broken": {"Si–O": 1}}, "neighbours_Å": "O 1.82, O 2.12, O 2.23, O 2.23, Si 2.57, O 2.84", "guest's_Bader_charge_e": 1.73, "cell's_moment_μB": 1.0, "guest's_Hirshfeld_moment_μB": 0.89, "highest_filled_level": {"over_the_film's_valence_edge_eV": 1.84, "share_on_the_guest": 0.83}, "lowest_empty_level": {"over_the_film's_valence_edge_eV": 3.55, "share_on_the_guest": 0.78}, "film's_strain_energy_eV": 6.77, "atoms_within_3.6_Å_of_the_guest_xyz": "O 1.79 -0.28 -0.09; O -0.75 1.89 0.63; O -1.92 -1.03 0.48; O 0.32 -2.18 0.38; Si -0.10 -0.23 -2.56; Si 1.95 -1.88 0.22; O 0.86 1.15 2.46; Si -1.27 -2.58 0.60; Si 0.15 2.49 1.90; Si -2.22 2.27 -0.09; O -1.96 1.93 -1.62; O 1.30 -0.88 -3.12; O -3.24 1.21 0.57; Si -3.39 -0.34 1.00; O -0.19 1.24 -3.35"}, "highest_top": {"distance_from_the_lowest_site_Å": 2.6, "film's_bonds_changed_since_then": {"made": {"Si–O": 1}}, "neighbours_Å": "O 2.11, O 2.18, O 2.21, O 2.28, O 2.34, O 2.68", "guest's_Bader_charge_e": 1.31, "cell's_moment_μB": 3.0, "guest's_Hirshfeld_moment_μB": 2.09, "highest_filled_level": {"over_the_film's_valence_edge_eV": 4.12, "share_on_the_guest": 0.36}, "lowest_empty_level": {"over_the_film's_valence_edge_eV": 4.46, "share_on_the_guest": 0.44}, "film's_strain_energy_eV": 2.59, "atoms_within_3.6_Å_of_the_guest_xyz": "O 1.11 -0.28 -1.77; O -0.32 -1.22 1.78; O 0.53 2.15 -0.04; O -1.05 1.19 1.64; O 2.32 -0.09 0.32; O -1.95 1.39 -1.21; Si 0.01 2.45 1.49; Si -1.42 -0.19 2.52; Si 2.66 0.45 -1.25; Si 0.52 -0.59 -3.27; Si 1.08 2.87 -1.45; Si 0.68 -2.51 2.18; Si -1.36 1.71 -2.74; O -0.79 0.36 -3.43; O 1.17 2.19 2.54; O 2.36 1.96 -1.82; O 2.21 -2.12 1.85"}, "hops": [{"top_eV": 1.63, "top_is": "the highest point of a pull or a band, as no saddle converged", "neighbours_at_the_top_Å": "O 1.79, O 2.13, O 2.25, Si 2.39, O 2.45", "next_site_eV": 1.36, "neighbours_there_Å": "O 1.80, O 2.08, O 2.14, O 2.24, Si 2.40", "guest_moves_Å": 1.4, "film's_largest_move_Å": 1.5}, {"top_eV": 1.54, "neighbours_at_the_top_Å": "O 1.82, O 1.90, O 2.16, O 2.25, O 2.50, Si 2.61", "next_site_eV": 0.35, "neighbours_there_Å": "O 1.78, O 2.04, O 2.13, O 2.17, O 2.18", "guest_moves_Å": 0.5, "film's_largest_move_Å": 1.7, "lesser_sites_passed": 2}, {"top_eV": 1.95, "neighbours_at_the_top_Å": "O 2.11, O 2.18, O 2.21, O 2.28, O 2.34, O 2.68", "next_site_eV": 0.74, "neighbours_there_Å": "O 2.27, O 2.30, O 2.33, O 2.44", "guest_moves_Å": 2.2, "film's_largest_move_Å": 1.7, "lesser_sites_passed": 2}, {"top_eV": 1.55, "neighbours_at_the_top_Å": "H 2.09, O 2.22, O 2.37", "next_site_eV": 1.23, "neighbours_there_Å": "H 2.09, H 2.16, O 2.24, O 2.24, O 2.33", "guest_moves_Å": 4.5, "film's_largest_move_Å": 1.1, "lesser_sites_passed": 1}, {"top_eV": 1.19, "top_is": "the highest point of a pull or a band, as no saddle converged", "neighbours_at_the_top_Å": "O 2.21, O 2.44, O 2.45, O 2.56, O 2.73", "next_site_eV": 0.92, "neighbours_there_Å": "O 2.21, O 2.26, O 2.40, O 2.42", "guest_moves_Å": 1.3, "film's_largest_move_Å": 1.3}, {"top_eV": 1.11, "neighbours_at_the_top_Å": "O 2.21, O 2.24, H 2.31", "next_site_eV": 1.12, "neighbours_there_Å": "H 2.17, O 2.25, H 2.31, O 2.38, O 2.70", "guest_moves_Å": 1.9, "film's_largest_move_Å": 0.9, "lesser_sites_passed": 1}], "film's_bonds_changed_at_the_end": {"made": {"Si–O": 1}}, "lasting_change_in_the_film_eV": 0.0}}}, "doubts": ["Some of these results are doubtful; see the notes after them."], "notes_on_the_results": {"doubts": ["At the highest top in cell 1, the state in r²SCAN, r²SCAN+rVV10, PBEsol, HSE06 and DD-PBE0 has a moment of about 3 μB, but the structure was found with 1.", "In cell 1 the single points put the barrier far from the search's own, so an electronic state probably differs.", "At the highest top in cell 2, the program questions the state or energy in PBEsol (changed_orbitals).", "The highest top in cell 2 is the highest point of a pull or a band, as no saddle converged, so it's rough, and more often too high than too low.", "At the highest top in cell 3, in DD-PBE0, an electron lies in the film, away from the guest.", "At the highest top in cell 3, the state in r²SCAN, r²SCAN+rVV10, PBEsol, HSE06 and DD-PBE0 has a moment of about 3 μB, but the structure was found with 1.", "In cell 3 the single points put the barrier far from the search's own, so an electronic state probably differs."]}, "run_times": ["further relaxations at one charge, in r²SCAN at the searches' cutoff, in our DFT code, 3 runs (126 atoms): 161 to 199 s each on one H100.", "a stretch of the search for hops, in r²SCAN at the searches' cutoff, in our DFT code, 6 runs (126 atoms): 177 to 4,312 s each on one H100.", "searches for saddles and their ends with a learned potential, and not DFT, 4 runs (126 atoms): 712 to 923 s each on one shared H100.", "saddles from proposed paths, in r²SCAN at the searches' cutoff, in our DFT code, 2 runs (126 atoms): 451 to 714 s each on one H100.", "bands that could complete a lower chain, in r²SCAN at the searches' cutoff, in our DFT code, 2 runs (126 atoms): 225 to 239 s each on one H100.", "single points in r²SCAN, with the search for lower states, in our DFT code, 9 runs (125 to 126 atoms): 225 to 1,031 s each on 8 vCPUs (AMD EPYC 9755).", "single points in r²SCAN, then r²SCAN+rVV10, then PBEsol, with the search for lower states, in our DFT code, 7 runs (126 atoms): 205 to 327 s each on 8 vCPUs (AMD EPYC 9755).", "single points in HSE06, then DD-PBE0, with the search for lower states, in our DFT code, 7 runs (126 atoms): 32 to 62 s each on one H100.", "relaxations of the film with the guest taken out, in r²SCAN at the searches' cutoff, in our DFT code, 3 runs (125 atoms): 230 to 346 s each on 4 vCPUs (AMD EPYC 9755)."]}